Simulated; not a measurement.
{"formula": "Nd2Te4O11", "space_group": "C2/c", "property": "refractive index and optical absorption", "method": {"name": "r²SCAN by independent particles, moved to HSE06's gap, without excitons, local fields, phonons or spin–orbit coupling", "program": "our DFT code"}, "notes": ["Local fields, which are strong in a molecule or a molecular ion, would lower the index most along its bonds, and can halve the birefringence. If p, d or f levels of Te form a band edge, spin–orbit coupling mixes them, which can brighten a weak or forbidden transition, though not one that parity forbids, and can shrink the spread between polarisations. The 4f electrons of Nd are held in the core, so every transition from or to them is missing, and the real crystal can absorb light below these onsets.", "Coordinates of k are in the reciprocal axes of the conventional cell.", "The remaining notes are on the crystal's structure and ground state.", "Nd is calculated as trivalent, with its 4f electrons held in the core, so their moment and levels are left out. Its PAW file is pslibrary's, regenerated with an added f projector that was set by agreement with VASP.", "The gap in r²SCAN is usually too narrow, but the 4f levels that are left out, above all Pr's and Tb's, can really lie inside a wide gap, and make the real one narrower still.", "The ground state's values with spin–orbit coupling are our DFT code's without it, plus the changes that VASP finds in r²SCAN, since our DFT code can't add it with our PAW files that hold 4f electrons in the core."], "values": {"refractive_index_at_long_wavelengths": 2.06, "electronic_permittivity": 4.24, "refractive_index_at_589_nm": 2.11, "refractive_index_at_589_nm_by_polarisation": {"at 46° from c": 1.98, "along b": 2.12, "at 31° from a": 2.23}, "birefringence_at_long_wavelengths": 0.22, "birefringence_at_589_nm": 0.246, "abbe_number": 27, "onset_of_direct_absorption_at_1_per_μm_eV": 4.83, "onset_above_band_gap_eV": 0.18, "onset_of_direct_absorption_at_10_per_μm_eV": 4.96, "direct_absorption_at_589_nm_per_μm": 0, "efficiency_of_an_ideal_solar_cell_0.5_μm_thick_by_direct_absorption_percent": 0.0}, "structure": {"cell": {"a": 12.683, "b": 5.252, "c": 16.409, "beta": 105.47}, "sites": [["Nd", "8f", 0.1178, 0.2455, 0.0373], ["Te", "8f", 0.1189, 0.225, 0.7006], ["Te", "8f", 0.1314, 0.2202, 0.3731], ["O", "4e", 0, 0.6519, 0.25], ["O", "8f", 0.0251, 0.0929, 0.5998], ["O", "8f", 0.0728, 0.3789, 0.4535], ["O", "8f", 0.1458, 0.4489, 0.1708], ["O", "8f", 0.2075, 0.0399, 0.943], ["O", "8f", 0.252, 0.4322, 0.3729]], "relaxed_in": "r²SCAN", "starting_structure": "a measured one from the Crystallography Open Database"}, "ground_state": {"method": "r²SCAN", "program": "our DFT code", "energy_above_hull_meV_per_atom": 0, "magnetic_order_without_4f_moments": "none"}, "notes_on_the_results": {"notes": ["Every transition is moved up by 0.81 eV, which makes the least direct gap 4.82 eV, as in HSE06. The band gap in HSE06 is 4.65 eV, and without phonons nothing is absorbed between the two.", "The transition across r²SCAN's least direct gap, at a point near k = (1, 0.34, 0), is weak: its Kane energy 2|p|²/m is 0.42 eV, as a mean over polarisations. The first transition at that point whose mean Kane energy is 1 eV or more lies 1.24 eV higher.", "Some polarisation reaches 1 per μm at 4.82 eV, and at 4.91 eV all of them do, a spread of 0.08 eV. The first polarisation lies at 35° from c and the last along b, 90° apart.", "Up to 12 eV, the mean ε₂, smoothed, has peaks of 5.4 at 6.6 eV, 5.7 at 7.4 eV and 4.7 at 9.7 eV.", "The onsets share the error of HSE06's gap. In our tests on crystals other than halides to which it gave 4 to 6 eV, HSE06 missed 14 measured band gaps by 0.4 eV on average, nearly always too narrow, and 28 edges of absorption by as much, either way."], "on_the_method": {"known_error": "We have no test with 4f electrons held in the core, and in our tests on 54 other crystals with direct gaps over 1.2 eV, it missed the refractive index measured below the gap by 3% on average."}}, "run_times": {"this_property": ["Our DFT code, HSE06 single point with band energies (34 atoms, 15 k-points, bands at 10 k-points): 10 min on 16 vCPUs (AMD EPYC).", "Our DFT code, r²SCAN single point with independent-particle optics, 2 runs (34 atoms, 36 k-points): 29 s (1 k-point for the optics, 81 empty bands) and 8.4 min (129 empty bands) on 16 vCPUs (AMD EPYC).", "Together these used 5.1 vCPU-hours."]}}